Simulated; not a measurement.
{"formula": "Mg3Si2O5(OH)4", "space_group": "P31m", "property": "infrared spectrum", "method": {"name": "r²SCAN+rVV10, from the harmonic vibrations at Γ and the Born charges, with the response to a field in r²SCAN", "program": "dft", "known_error": "In our tests of r²SCAN on 200 measured infrared and Raman lines of 41 crystals, half of the frequencies were within 1.6% and nine in ten within 7%, soft ones worst, but no intensity was compared with a measurement."}, "notes": ["By symmetry, the optical modes are 11A1 + 17E, seen in both Raman and infrared spectra; and 6A2, seen in neither.", "Only a few kinds of bond are examined in naming a mode's motion, so it may also stretch others.", "The lines are at their harmonic, transverse frequencies. Stability away from Γ wasn't calculated. Intensities are areas, averaged over directions and for a mole of the formula as it's written. A relative one has the largest as 100, and is null where symmetry forbids the line. Brackets give the direction of the field that is absorbed. Only the main shares of the kinetic energy are given.", "Harmonic stretches of bonds to H lie several per cent above the real ones.", "The remaining notes are on the crystal's structure and ground state.", "The gap in r²SCAN+rVV10 is typically 20 to 30% too narrow, by our tests."], "caution": "Some of these results are doubtful; see the notes after them.", "structure": {"cell": {"a": 5.302, "c": 7.216}, "sites": [["Mg", "3c", 0.3316, 0, 0], ["H", "1a", 0, 0, 0.2891], ["H", "3c", 0.6527, 0, 0.7329], ["Si", "2b", "1/3", "2/3", 0.3837], ["O", "1a", 0, 0, 0.1562], ["O", "2b", "1/3", "2/3", 0.1629], ["O", "3c", 0.5076, 0, 0.4675], ["O", "3c", 0.6656, 0, 0.8657]], "relaxed_in": "r²SCAN+rVV10", "starting_structure": "a measured one from the Crystallography Open Database"}, "values": {"infrared_active_lines": 28, "strongest_line_cm-1": 434, "its_intensity_km_per_mol": 2606, "total_intensity_km_per_mol": 10248, "highest_polar_longitudinal_frequency_cm-1": 3851, "lines": [{"frequency_cm-1": 111, "symmetry": "A1 (∥ c)", "relative_intensity": 0, "raman_active": true, "kinetic_energy": "O 100%"}, {"frequency_cm-1": 131, "symmetry": "E (⊥ c)", "relative_intensity": 0, "raman_active": true, "kinetic_energy": "O 50%, Si 26%, Mg 23%"}, {"frequency_cm-1": 209, "symmetry": "E (⊥ c)", "relative_intensity": 0, "raman_active": true, "kinetic_energy": "Mg 69%, O 22%"}, {"frequency_cm-1": 237, "symmetry": "A1 (∥ c)", "relative_intensity": 2, "raman_active": true, "kinetic_energy": "O 64%, Mg 17%, Si 16%"}, {"frequency_cm-1": 283, "symmetry": "E (⊥ c)", "relative_intensity": 0, "raman_active": true, "kinetic_energy": "O 81%"}, {"frequency_cm-1": 307, "symmetry": "E (⊥ c)", "relative_intensity": 6, "raman_active": true, "kinetic_energy": "O 95%"}, {"frequency_cm-1": 321, "symmetry": "E (⊥ c)", "relative_intensity": 2, "raman_active": true, "kinetic_energy": "O 65%, Mg 27%"}, {"frequency_cm-1": 336, "symmetry": "A2", "relative_intensity": null, "raman_active": false, "kinetic_energy": "Mg 53%, O 32%"}, {"frequency_cm-1": 353, "symmetry": "A1 (∥ c)", "relative_intensity": 0, "raman_active": true, "kinetic_energy": "O 49%, Mg 46%"}, {"frequency_cm-1": 372, "symmetry": "E (⊥ c)", "relative_intensity": 4, "raman_active": true, "kinetic_energy": "O 83%"}, {"frequency_cm-1": 386, "symmetry": "A2", "relative_intensity": null, "raman_active": false, "kinetic_energy": "O 52%, Si 46%"}, {"frequency_cm-1": 392, "symmetry": "A1 (∥ c)", "relative_intensity": 5, "raman_active": true, "kinetic_energy": "O 72%, Mg 23%", "motion": "shifts OH groups"}, {"frequency_cm-1": 421, "symmetry": "E (⊥ c)", "relative_intensity": 2, "raman_active": true, "kinetic_energy": "O 59%, Mg 19%"}, {"frequency_cm-1": 434, "symmetry": "E (⊥ c)", "relative_intensity": 100, "raman_active": true, "kinetic_energy": "O 55%, Mg 37%"}, {"frequency_cm-1": 445, "symmetry": "E (⊥ c)", "relative_intensity": 6, "raman_active": true, "kinetic_energy": "O 73%, Mg 23%", "motion": "shifts OH groups"}, {"frequency_cm-1": 469, "symmetry": "E (⊥ c)", "relative_intensity": 1, "raman_active": true, "kinetic_energy": "O 58%, Mg 38%"}, {"frequency_cm-1": 480, "symmetry": "A2", "relative_intensity": null, "raman_active": false, "kinetic_energy": "Mg 45%, O 45%"}, {"frequency_cm-1": 491, "symmetry": "A1 (∥ c)", "relative_intensity": 0, "raman_active": true, "kinetic_energy": "O 55%, Mg 40%", "motion": "shifts OH groups"}, {"frequency_cm-1": 504, "symmetry": "E (⊥ c)", "relative_intensity": 0, "raman_active": true, "kinetic_energy": "O 88%"}, {"frequency_cm-1": 542, "symmetry": "A1 (∥ c)", "relative_intensity": 27, "raman_active": true, "kinetic_energy": "O 58%, Mg 34%"}, {"frequency_cm-1": 612, "symmetry": "E (⊥ c)", "relative_intensity": 40, "raman_active": true, "kinetic_energy": "H 88%", "motion": "turns OH groups"}, {"frequency_cm-1": 628, "symmetry": "E (⊥ c)", "relative_intensity": 6, "raman_active": true, "kinetic_energy": "H 90%", "motion": "turns OH groups"}, {"frequency_cm-1": 690, "symmetry": "A1 (∥ c)", "relative_intensity": 0, "raman_active": true, "kinetic_energy": "O 56%, H 17%, Si 16%"}, {"frequency_cm-1": 712, "symmetry": "A1 (∥ c)", "relative_intensity": 0, "raman_active": true, "kinetic_energy": "H 74%, O 22%", "motion": "turns OH groups"}, {"frequency_cm-1": 720, "symmetry": "E (⊥ c)", "relative_intensity": 0, "raman_active": true, "kinetic_energy": "Si 45%, H 44%"}, {"frequency_cm-1": 768, "symmetry": "A2", "relative_intensity": null, "raman_active": false, "kinetic_energy": "H 89%", "motion": "turns OH groups"}, {"frequency_cm-1": 780, "symmetry": "E (⊥ c)", "relative_intensity": 0, "raman_active": true, "kinetic_energy": "H 48%, Si 41%"}, {"frequency_cm-1": 949, "symmetry": "E (⊥ c)", "relative_intensity": 100, "raman_active": true, "kinetic_energy": "O 75%, Si 25%", "motion": "stretches Si–O"}, {"frequency_cm-1": 976, "symmetry": "A2", "relative_intensity": null, "raman_active": false, "kinetic_energy": "O 79%, Si 18%", "motion": "stretches Si–O"}, {"frequency_cm-1": 1057, "symmetry": "A1 (∥ c)", "relative_intensity": 37, "raman_active": true, "kinetic_energy": "O 59%, Si 40%", "motion": "stretches Si–O"}, {"frequency_cm-1": 1058, "symmetry": "A2", "relative_intensity": null, "raman_active": false, "kinetic_energy": "O 81%, Si 19%", "motion": "stretches Si–O"}, {"frequency_cm-1": 3797, "symmetry": "E (⊥ c)", "relative_intensity": 2, "raman_active": true, "kinetic_energy": "H 94%", "motion": "stretches O–H"}, {"frequency_cm-1": 3815, "symmetry": "A1 (∥ c)", "relative_intensity": 49, "raman_active": true, "kinetic_energy": "H 94%", "motion": "stretches O–H"}, {"frequency_cm-1": 3850, "symmetry": "A1 (∥ c)", "relative_intensity": 0, "raman_active": true, "kinetic_energy": "H 94%", "motion": "stretches O–H"}]}, "ground_state": {"method": "r²SCAN+rVV10", "program": "dft", "energy_above_hull_meV_per_atom": 0, "magnetic_order": "none"}, "notes_on_the_results": {"notes": ["The second strongest line, at 949 cm⁻¹, is 100% as strong as the strongest, so a small error could make them change places.", "The Born charges, as means over directions and each element's atoms, are 1.97 for Mg, 0.42 for H, 3.19 for Si and −1.55 for O. A line's dipole needn't follow from the mean Born charges, since their principal values run from 0.08 to 0.64 for H and from −2.78 to −1.00 for O."]}, "run_times": {"this_property": ["r²SCAN+rVV10 finite-difference Γ-point phonons with their ground state (18 atoms, 81 k-points): 48 s on 16 vCPUs (AMD EPYC).", "r²SCAN DFPT permittivity and Born charges with their ground state (18 atoms, 81 k-points, further k-points of its own for the field's response): 11 s on 4 vCPUs (AMD EPYC 9R45).", "Together these used 14 vCPU-minutes."]}}